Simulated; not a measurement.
{"formula": "KTi2F7", "space_group": "P2/m", "property": "a calculation that gave no result", "of": {"calculation": "magnetocrystalline anisotropy", "settings": {"functional": "r2SCAN", "self-consistent": false}}, "method": {"name": "magnetocrystalline anisotropy, for the crystal as relaxed in r²SCAN+U (U = 1.4 eV on Ti)", "program": "dft"}, "notes": ["The remaining notes are on the crystal's structure and ground state.", "In our tests on five chlorides and bromides, the gap in r²SCAN with a U was up to 1.5 eV too narrow. We have tested no fluoride, whose gap may be several eV too narrow.", "r²SCAN+U can choose the wrong magnetic order, or give one to a crystal that really has none.", "A U can give moments to a compound with one d electron that really has none, as it does the metal SrVO₃, and VO₂, whose ions really pair.", "With a U, an order of the d orbitals can distort a crystal far more than it really does."], "structure": {"cell": {"a": 6.02, "b": 4.002, "c": 6.183, "beta": 116.64}, "sites": [["K", "1a", 0, 0, 0], ["Ti", "2n", 0.3085, 0.5, 0.6955], ["F", "1h", 0.5, 0.5, 0.5], ["F", "2m", 0.2975, 0, 0.6996], ["F", "2n", 0.0339, 0.5, 0.3296], ["F", "2n", 0.3374, 0.5, 0.0549]], "relaxed_in": "r²SCAN+U (U = 1.4 eV on Ti)", "starting_structure": "a calculated one from the Materials Project"}, "ground_state": {"method": "r²SCAN+U", "program": "dft", "energy_above_hull_meV_per_atom": 3, "magnetic_order": "antiferromagnetic"}, "notes_on_the_results": {"notes": ["The anisotropy is not settled, since second variation couldn't be solved, and self-consistent runs alone aren't made for an order of so low a symmetry. The finest k-mesh has 75 points, with a smearing of 0.05 eV.", "The remaining notes are on the crystal's structure and ground state.", "The crystal's relaxation began in space group Cmmm with 10 atoms in the primitive cell, and didn't keep that symmetry."]}, "run_times": {"this_calculation": ["r²SCAN single point with force-theorem magnetic anisotropy, stopped by an error (20 atoms, 36 k-points, spin-polarised): 35 s on 16 vCPUs (Intel Xeon).", "r²SCAN single point (20 atoms, 36 k-points, spin-polarised): 19 s on 4 vCPUs (AMD EPYC).", "r²SCAN single point (20 atoms, 75 k-points, spin-polarised): 16 s on 16 vCPUs (AMD EPYC).", "pymatgen, Ewald sums of magnetic dipoles: 1 s on 4 vCPUs (AMD EPYC).", "Together these used 15 vCPU-minutes."]}}